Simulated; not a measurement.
{"formula": "Ag2GaAlS4", "space_group": "I-4", "property": "lattice thermal conductivity", "of": {"temperature_K": 300}, "method": {"name": "the phonons' Boltzmann equation with three-phonon, four-phonon and isotope scattering, and wave-like tunnelling between branches, on forces from r²SCAN", "program": "The DFT code, phono3py 4.13 and FourPhonon 1.3, with our own scripts for the force constants", "known_error": "In our test of r²SCAN near 300 K on 44 crystals that are bonded in three dimensions, it lay typically 13% above single crystals' measured values and 50% above polycrystals', and one in ten was off by a factor of 2."}, "notes": ["Ga and Al are ordered here on sites with like surroundings, over which a real sample may mix them at random. The conductivity is the ordered model's. Scattering by disorder is left out, so the disordered alloy's may be several times lower, above all where it mixes unlike masses.", "The conductivity is a mean over directions, for the perfect lattice as it is at 0 K, whether or not that survives to this temperature.", "The force constants were fitted to the forces in 178 randomly displaced supercells, with Born charges found by perturbation theory with r²SCAN.", "The strongest bonds set the cubic forces' share, which says little of a loosely held atom.", "The carriers' medians are weighted by the heat that each mode carries, and that of the free path needn't be the product of the other two. These medians follow whichever modes still carry the heat, so more scattering can raise them.", "Branches are counted from the lowest at each wavevector.", "The phonons' mesh has 1,210 wavevectors, and a listed mode's share of the heat is that of all its equivalent wavevectors together. The modes nearest Γ also stand for the longer waves that the mesh misses, so their shares, and those of the lowest frequencies, depend on the mesh. The four-phonon rates are sampled at random, so the lifetime and share of a mode that is scattered mostly that way can be far off.", "Tunnelling between branches is in the conductivity, and is left out of the shares of the heat and of the medians.", "The grains' walls are taken to scatter every phonon. The values by axis within one grain have the bulk crystal's tunnelling.", "An element's sites are numbered in the order in which the structure lists them.", "Wavevectors q are in the reciprocal axes of the conventional cell.", "The remaining notes are on the crystal's structure and ground state.", "r²SCAN puts Cu's and Ag's filled d levels too high, so such a compound's gap is typically 0.6 to 1.1 eV too narrow, and can close."], "caution": "Some of these results are doubtful; see the notes after them.", "structure": {"cell": {"a": 5.745, "c": 10.36}, "sites": [["Ag", "2a", 0, 0, 0], ["Ag", "2c", 0, 0.5, 0.25], ["Ga", "2b", 0, 0, 0.5], ["Al", "2d", 0, 0.5, 0.75], ["S", "8g", 0.2078, 0.2514, 0.6262]], "relaxed_in": "r²SCAN", "starting_structure": "a calculated one from the Open Quantum Materials Database"}, "values": {"conductivity_W_per_m_K": 0.92, "conductivity_by_axis_W_per_m_K": {"a": 0.99, "b": 0.99, "c": 0.79}, "isotopically_pure_conductivity_W_per_m_K": 0.93, "conductivity_in_100_nm_grains_W_per_m_K": 0.74, "conductivity_by_axis_within_one_100_nm_grain_W_per_m_K": {"a": 0.78, "b": 0.78, "c": 0.65}, "frequency_below_which_heat_is_carried_in_100_nm_grains_cm-1": {"50%": 39, "90%": 128}, "percent_of_heat_by_the_lowest_three_branches_in_100_nm_grains": 59, "lattice_thermal_diffusivity_mm2_per_s": 0.53, "isochoric_heat_capacity_MJ_per_m3_K": 1.73, "heat_carriers": {"median_free_path_nm": 12, "median_speed_km_per_s": 1.6, "median_lifetime_ps": 7.7, "percent_of_heat_capacity_that_carries_half_the_heat": 0.81}, "frequency_below_which_heat_is_carried_cm-1": {"50%": 33, "90%": 121}, "percent_of_heat_by_frequency_cm-1": {"0 to 25": 35, "25 to 50": 38, "50 to 75": 11, "75 to 100": 2, "100 to 125": 4, "125 to 150": 2, "150 to 175": 0, "175 to 200": 1, "200 to 225": 1, "over 225": 4}, "percent_of_heat_by_branch": {"1": 24, "2": 28, "3": 15, "4": 5, "5": 8, "6": 5, "7 to 24": 16}, "modes_that_carry_the_most_heat": [{"branch": 2, "at": "q = (1/11, 0, 0)", "equivalent_wavevectors": 4, "frequency_cm-1": 13, "speed_km_per_s": 2.4, "lifetime_ps": 97, "percent_of_heat": 9.2}, {"branch": 3, "at": "q = (1/11, 0, 0)", "equivalent_wavevectors": 4, "frequency_cm-1": 24, "speed_km_per_s": 4.4, "lifetime_ps": 16, "percent_of_heat": 5.4}, {"branch": 1, "at": "q = (1/11, 0, 1/5)", "equivalent_wavevectors": 8, "frequency_cm-1": 14, "speed_km_per_s": 1.6, "lifetime_ps": 48, "percent_of_heat": 4.4}, {"branch": 3, "at": "q = (0, 0, 1/5)", "equivalent_wavevectors": 2, "frequency_cm-1": 27, "speed_km_per_s": 3.7, "lifetime_ps": 25, "percent_of_heat": 3.8}, {"branch": 1, "at": "q = (1/11, 1/11, 1/5)", "equivalent_wavevectors": 8, "frequency_cm-1": 18, "speed_km_per_s": 1.8, "lifetime_ps": 21, "percent_of_heat": 2.1}, {"branch": 1, "at": "q = (1/11, 0, 0)", "equivalent_wavevectors": 4, "frequency_cm-1": 11, "speed_km_per_s": 2.1, "lifetime_ps": 26, "percent_of_heat": 1.9}, {"branch": 2, "at": "q = (2/11, 0, 0)", "equivalent_wavevectors": 4, "frequency_cm-1": 25, "speed_km_per_s": 2.1, "lifetime_ps": 32, "percent_of_heat": 1.9}, {"branch": 2, "at": "q = (1/11, 0, 1/5)", "equivalent_wavevectors": 8, "frequency_cm-1": 21, "speed_km_per_s": 2.2, "lifetime_ps": 10, "percent_of_heat": 1.6}], "heat_capacity_weighted_anharmonic_linewidth_percent_of_frequency": 3.8, "cubic_forces_at_classical_thermal_displacements_percent_of_harmonic": 21, "four_phonon_percent_of_heat_carrying_phonons_scattering": 33, "tunnelling_percent_of_conductivity": 13}, "ground_state": {"method": "r²SCAN", "program": "dft", "energy_above_hull_meV_per_atom": 1, "magnetic_order": "none"}, "notes_on_the_results": {"notes": ["The conductivity would be 57% higher without four-phonon scattering, and 1% lower in the relaxation-time approximation.", "Our own correction for the longest sound waves, which phono3py's mesh samples poorly, gives 12% of the conductivity.", "Tunnelling isn't calculated again for the mean values without four-phonon scattering, with one isotope of each element and in grains, but is held at 0.12 W/(m K).", "By the fitted force constants, the lowest optical mode at Γ is 36 cm⁻¹, moving the atoms mostly perpendicular to c, with 83% of its kinetic energy on Ag (43% on Ag2 and 40% on Ag1) and 14% on S; and the lowest mode of the waves that double the cell, at q = (1/2, 0, 1/2), is 34 cm⁻¹, with 73% of its kinetic energy on Ag (39% on Ag2 and 34% on Ag1) and 17% on S. Under 40 cm⁻¹ the fit can be off by tens of cm⁻¹, and can hide a weak instability.", "A separate calculation of its harmonic spectrum, by frozen waves, found no imaginary mode at its own wavevectors."]}, "run_times": {"this_property": ["Drawing of randomly displaced supercells: 1 s on 4 vCPUs (Intel Xeon).", "r²SCAN single point, 169 runs: from 7 s (24 atoms, 12 k-points) to 76 s (24 atoms, 32 k-points) on 4 vCPUs, summing to 56 min.", "r²SCAN single point, 13 runs (40 atoms): from 6 s (9 k-points) to 10 s (12 k-points) on 16 vCPUs, summing to 1.7 min.", "r²SCAN DFPT permittivity and Born charges with their ground state (8 atoms, 5×5×5 k-mesh, further k-points of its own for the field's response): 97 s on 4 vCPUs (Intel Xeon Platinum 8259CL).", "phono3py and FourPhonon, phonon Boltzmann transport with three-phonon scattering and randomly sampled four-phonon processes, after a fit of force constants to given forces (8 atoms, 1,210 three-phonon q-points): 3.1 min on 16 vCPUs (Intel Xeon).", "Together these used 5.2 vCPU-hours."]}}